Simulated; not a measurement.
{"formula": "FePd6Bi", "space_group": "P4/mmm", "property": "altermagnetism and spin splitting", "method": {"name": "r²SCAN", "program": "dft", "known_error": "Its classing of a given order agreed with a second analysis for all 137 antiferromagnets in our tests, so it is as sure as the calculated order and structure."}, "notes": ["The values leave out spin–orbit coupling.", "The remaining notes are on the crystal's structure and ground state.", "r²SCAN puts the magnetic metals Cr, Fe and Co too low in energy beside many of their compounds, so one that has been made can seem unstable, most of all where that element is among its competing phases.", "r²SCAN can give a metal moments that are too large, or that the real one lacks, and can choose the wrong order."], "values": {"is_altermagnet": false, "largest_spin_moment_within_a_sphere_μB": 3.66}, "structure": {"cell": {"a": 3.993, "c": 7.934}, "sites": [["Fe", "1a", 0, 0, 0], ["Pd", "1c", 0.5, 0.5, 0], ["Pd", "1d", 0.5, 0.5, 0.5], ["Pd", "4i", 0, 0.5, 0.2317], ["Bi", "1b", 0, 0, 0.5]], "relaxed_in": "r²SCAN", "starting_structure": "a calculated one from the Alexandria database"}, "ground_state": {"method": "r²SCAN", "program": "dft", "energy_above_hull_meV_per_atom": 13, "magnetic_order": "antiferromagnetic"}, "notes_on_the_results": {"notes": ["In the calculated order, spins are parallel out to 5.65 Å, and opposed in all of the Fe–Fe pairs at 7.93 Å and in none at 7.99 Å. The real crystal's pattern can be another.", "It isn't an altermagnet, since a translation takes one spin's atoms to the other's, which makes the two spins' bands the same at every k-point. None of the orders that were searched is one."]}}